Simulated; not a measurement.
{"formula": "Cr5Rh6Sn", "space_group": "Immm", "property": "magnetic ground state among collinear orders", "method": {"name": "r²SCAN", "program": "dft", "known_error": "On metals of V to Ni other than oxides and halides in our tests, it told rightly whether a magnet has a net moment or is an antiferromagnet in 82 of 96, made strong magnets' net moments 14% too large on average, and gave moments to 13 of 22 that have no magnetic order. Its competing phases and elements may have used any of our builds. Put on one zero, their energies agreed within 0.13 meV per atom in nine of ten, but about one magnetic run in fifty ended in another state."}, "notes": ["The moments are spins alone, and a site's is that within a sphere whose radius is about 0.4 of its atom's shortest bond.", "A label such as Cr1 counts that element's sites, in the structure's order.", "The values with spin–orbit coupling rest on a further run, with no atom moved and the spins started along c. All the others leave it out.", "r²SCAN puts the magnetic metals Cr, Fe and Co too low in energy beside many of their compounds, so one that has been made can seem unstable, most of all where that element is among its competing phases.", "Plain r²SCAN's moments in the antiferromagnetic metals that we tested were about right where the measured ones are large, but 1 to 2 μB too high where those are about 2 μB or less. Plain r²SCAN also gives moments, small or large, to many metals that have no magnetic order.", "r²SCAN's large moments on Cr made several metals' volumes over 5% too large in our tests."], "caution": "Some of these results are doubtful; see the notes after them.", "structure": {"cell": {"a": 3.92, "b": 7.322, "c": 11.811}, "sites": [["Cr", "2a", 0, 0, 0], ["Cr", "4i", 0, 0, 0.3237], ["Cr", "4j", 0.5, 0, 0.1657], ["Rh", "4h", 0, 0.256, 0.5], ["Rh", "8l", 0, 0.2474, 0.1683], ["Sn", "2d", 0.5, 0, 0.5]], "relaxed_in": "r²SCAN", "starting_structure": "a calculated one from the Alexandria database"}, "values": {"magnetic_order": "antiferromagnetic", "kind_of_order_is_decided_in_this_method": true, "net_moment_μB_per_formula_unit": 0.0, "site_moments_μB": {"Cr1": [2.81, -2.81], "Cr2": [2.9, -2.9], "Cr3": [2.92, -2.92], "Sn": [0.05, -0.05]}, "with_spin_orbit": {"sizes_of_spin_moments_μB": {"Cr": {"from": 2.81, "to": 2.92}}}, "without_it_on_the_same_k_points": {"sizes_of_spin_moments_μB": {"Cr": {"from": 2.82, "to": 2.92}}}, "list_of_orders": [{"order": "the ground state's order (spins opposed in all of the Cr2–Cr3 pairs at 2.71 Å, all of the Cr1–Cr3 pairs at 2.77 Å and none of the Cr2–Cr3 pairs at 3.66 Å)", "energy_meV_per_magnetic_atom": -288}, {"order": "spins opposed in all of the Cr2–Cr3 pairs at 2.71 Å, half of the Cr1–Cr3 pairs at 2.77 Å and none of the Cr2–Cr3 pairs at 3.66 Å", "energy_meV_per_magnetic_atom": -201}, {"order": "spins opposed in all of the Cr2–Cr3 pairs at 2.71 Å, all of the Cr1–Cr3 pairs at 2.77 Å and all of the Cr2–Cr3 pairs at 3.66 Å", "energy_meV_per_magnetic_atom": -171}, {"order": "parallel spins", "energy_meV_per_magnetic_atom": 0}]}, "ground_state": {"method": "r²SCAN", "program": "dft", "energy_above_hull_meV_per_atom": 29}, "notes_on_the_results": {"notes": ["By their coarse meshes of k-points, the list's energies can be several meV off.", "Spins are opposed in all of the Cr2–Cr3 pairs at 2.71 Å and in all of the Cr1–Cr3 pairs at 2.77 Å. The spins form alternating (100) layers, 2.0 Å apart.", "This is the lowest state found from 35 collinear starts. The list's distances and energies, per Cr, are from rougher runs with fewer k-points, on one structure close to the final one. With the two compared states relaxed and with the full k-points, this state lies 175 meV per Cr below parallel spins. The list leaves out further states, from −153 up."]}}